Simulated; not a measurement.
{"formula": "Hf2Pd2Sn", "space_group": "P4/mbm", "property": "electric field gradients and quadrupole couplings", "method": {"name": "r²SCAN", "program": "our DFT code", "known_error": "In our tests on 74 crystals, 83 quadrupole couplings of various elements lay typically 10% from the measured ones, and within 25% four times in five, though small ones can be far off."}, "notes": ["The gradients are for atoms at rest. Vzz is the tensor's principal value of largest size. A coupling is the size of eQVzz/h, for the isotope's tabulated quadrupole moment Q (Stone, IAEA, INDC(NDS)-0833, 2021).", "Spin–orbit coupling is left out, which can move the gradients at and beside Hf and Sn. In our tests it moved some heavy elements' by next to nothing, and Bi's in Bi₂Se₃ by over half.", "The gradient at Pd is what is left of large parts that cancel. In our repeats of gradients over 0.3 × 10²¹ V/m² that passed our other checks, our DFT code's and VASP's sizes differed by over a quarter at 3 of 36 sites of Pd and 12 of 55 of Pt."], "caution": "Some of these results are doubtful; see the notes after them.", "values": {"sites": {"Hf": {"Vzz_1e21_V_per_m2": 21.4, "asymmetry": 0.67, "Vzz_axis": "at right angles to c", "isotope": "177Hf", "quadrupole_coupling_size_MHz": 1740, "highest_NQR_line_MHz": 355}, "Pd": {"Vzz_1e21_V_per_m2": -5.85, "asymmetry": 0.26, "isotope": "105Pd", "quadrupole_coupling_size_MHz": 93.4, "highest_NQR_line_MHz": 27.6}, "Sn": {"Vzz_1e21_V_per_m2": 7.42, "asymmetry": 0.0}}}, "structure": {"cell": {"a": 7.413, "c": 3.446}, "sites": [["Hf", "4g", 0.1681, 0.6681, 0], ["Pd", "4h", 0.3706, 0.8706, 0.5], ["Sn", "2b", 0, 0, 0.5]], "relaxed_in": "r²SCAN", "starting_structure": "a calculated one from the Alexandria database"}, "ground_state": {"method": "r²SCAN", "program": "our DFT code", "energy_above_hull_meV_per_atom": 65, "magnetic_order": "none"}, "notes_on_the_results": {"notes": ["At Pd and Sn, a coarser mesh of k-points may change the gradient by up to a quarter, or by 0.04 × 10²¹ V/m² where it is small.", "The remaining notes are on the crystal's structure and ground state.", "Another structure of this formula, one built by analogy in space group P4_2/mnm, lies 28 meV per atom below the crystal."]}, "run_times": {"this_property": ["Our DFT code, r²SCAN single point with electric field gradients (10 atoms, 2,106 k-points): 17 s on 16 vCPUs (AMD EPYC).", "Our DFT code, r²SCAN single point with electric field gradients (10 atoms, 980 k-points): 69 s on 4 vCPUs (Intel Xeon).", "Together these used 9.1 vCPU-minutes."]}}